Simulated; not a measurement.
{"formula": "BiZnO3", "space_group": "R3", "property": "point defect", "of": {"defect": "interstitial H"}, "method": {"name": "r²SCAN supercell at one k-point, searched from several starting structures in PBEsol, corrected for its size, and set against HSE06's band edges", "program": "VASP 6.6.1, with our DFT code for the band edges and the permittivity, and pydefect 0.10.1 for the correction"}, "notes": ["Charges from +1 to −1 were calculated, in a supercell of 60 atoms whose images lie 9.7 Å apart. There, at one mean-value k-point, away from Γ, VASP relaxed 14 defect structures with PBEsol, and then, with r²SCAN, the best at each charge that the defect held. A relaxation stops, often at its first step in the second functional, once it is predicted to gain under 4 meV more in the first or 8 meV in the second, and that gain is counted. One that runs out of steps may have up to 50 meV left. The size correction (after Kumagai and Oba) uses a static permittivity of 24 to 29 by axis.", "Only its likeliest places were calculated, so a lower one may have been missed. Only the nearest neighbours are listed, so longer bonds may be left out.", "The remaining notes are on the crystal's structure and ground state.", "The gap of an oxide of Zn, Cd, In or tetravalent Sn in r²SCAN is often half the real one."], "caution": "Some of these results are doubtful; see the notes after them.", "structure": {"cell": {"a": 5.568, "c": 14.167}, "sites": [["Bi", "3a", 0, 0, 0], ["Bi", "3a", 0, 0, 0.2759], ["Zn", "3a", 0, 0, 0.4895], ["Zn", "3a", 0, 0, 0.771], ["O", "9b", 0.0138, 0.3126, 0.8756], ["O", "9b", 0.0292, 0.6181, 0.0458]], "relaxed_in": "r²SCAN", "starting_structure": "a calculated one from the Alexandria database"}, "values": {"host_band_gap_eV": 1.47, "stable_charges": [1, -1], "further_charges_may_be_stable": true, "transition_levels": [{"charges": "+1/-1", "above_valence_band_eV": 0.98, "below_conduction_band_eV": 0.49}], "formation_energy_with_fermi_level_at_valence_band_top_eV": {"+1": -0.29, "-1": 1.67}, "formation_energy_with_fermi_level_in_mid_gap_eV": 0.45, "growth_for_these_energies": {"chemical_potentials_from_elements_at_0_K_eV": {"H": -1.55}, "in_equilibrium_with": ["the phases into which the crystal would decompose, in its place", "solid BiO₂ from the Materials Project", "solid ZnO from the Materials Project", "solid Bi₄O₇ from the Materials Project", "solid Zn(OH)₂ from the Materials Project"]}}, "ground_state": {"method": "r²SCAN", "program": "our DFT code", "energy_above_hull_meV_per_atom": 116, "magnetic_order": "none"}, "notes_on_the_results": {"notes": ["Aligned by the mean electrostatic potential, HSE06's valence-band top lies 0.55 eV below r²SCAN's, and its conduction-band bottom 0.13 eV above r²SCAN's, whose gap is 0.79 eV with the supercell's settings. These values leave out spin–orbit coupling, which hardly changes the ground state's gap. Unless it is said below, a deep level stays put while those edges move, so its depth changes by that edge's shift.", "The level (+1/−1) is where those two charges cross, but the charge 0 may be stable between them, since not every starting structure settled in the search for a distortion that traps its electron. The charge of −1 may not be stable at all, since the state at a charge of 0 may lie lower.", "At a charge of +1, it has 1 O at 0.98 Å. At a charge of −1, it has 1 O at 0.98 Å.", "By these energies the crystal can't form from O₂ at 1000 K and 1 bar (−1.10 eV for O), so, of the growths that its competing phases allow, the one that needs the least of that gas is taken, whether or not it is the best. These energies put the crystal 116 meV per atom above its competing phases of other formulas, so it is taken as level with them, which narrows the chemical potentials' range or fixes them. From H₂ gas at 1000 K and 1 bar, whatever else that would form, H⁺ costs −1.13 eV with the Fermi level at the valence-band top.", "Not every starting structure settled in the search for a distortion that traps an electron at a charge of +1, so a lower state at a charge of 0 may have been missed. In r²SCAN the lowest state at a charge of −1 came from the proton's own structure, and lies 0.26 eV below the best from the other starting structures. From +1 to that state the H stays bonded to O, and one Bi–O bond lengthens from 2.12 to 2.39 Å.", "These further numbers aren't settled. A state at a charge of 0 isn't counted, since a carrier might trap itself more deeply. If it is counted, then by r²SCAN's own states, at +1, 0 and −1, the metastable (+1/0) lies 0.40 eV below the conduction-band bottom.", "H is bonded at −1 as it is at +1, so it isn't a hydride there, and the two electrons are on the host.", "Steam and hydrogen's other gaseous compounds are counted only as solids at 0 K, so in a crystal that hydrogen reduces easily the true formation energy is higher. With the Fermi level less than 0.29 eV above the valence-band top its energy is below zero, so it would form until it had pushed the Fermi level back. No growth is in equilibrium with so unstable a crystal. Its own atoms' chemical potentials are on average 0.12 eV higher than those that are used, and one element's may be many times that, which would shift the formation energies, but not the levels.", "The remaining notes are on the crystal's structure and ground state.", "Another structure of this formula, one from the Materials Project in space group P2_1/c, lies 21 meV per atom below the crystal."], "on_the_method": {"known_error": "This sort of defect wasn't checked systematically, but donors' levels deeper than 0.1 eV were 0.4 eV from measured ones on average, and anion vacancies' 0.6 eV; formation energies were 0.5 eV off for Schottky and Frenkel pairs, nearly all in halides, and a like calculation of neutral oxygen vacancies was 0.8 eV off."}}, "run_times": {"this_property": ["Our DFT code, r²SCAN single point (10 atoms, 4×4×4 k-mesh): 6 s on 4 vCPUs (Intel Xeon 6975P-C).", "Our DFT code, HSE06 single point with band energies (10 atoms, 5×5×5 k-mesh, bands at 2 k-points): 54 s on 16 vCPUs (AMD EPYC).", "Our DFT code, r²SCAN single point with band energies (10 atoms, 196 k-points, bands at 4 k-points): 9 s on 4 vCPUs (AMD EPYC).", "Our DFT code, r²SCAN DFPT Γ-point phonons, permittivity and Born charges with their ground state (10 atoms, 6×6×6 k-mesh, further k-points of its own for the field's response): 31 s on 16 vCPUs (AMD EPYC).", "pydefect, finite-size charge corrections, 15 runs: 2 to 4 s each on 4 vCPUs (AMD EPYC), summing to 34 s.", "Its runs, timed or not, include those on the perfect crystal, and any on an element, but not those behind its hull of competing phases."]}}